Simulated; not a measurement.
{"formula": "W2Mo", "space_group": "I4/mmm", "property": "Bader charges", "method": {"name": "r²SCAN, with Bader's analysis of the density", "program": "our DFT code", "known_error": "In our tests on over 100 crystals, our DFT code's and VASP's mean charges of an element differed by 0.01 e in the median, and by about 0.3 e at most, in perchlorates, where our DFT code's match a calculation with all the electrons."}, "notes": ["A Bader charge is not an oxidation state: in a salt it's usually smaller, and in an alloy it also counts how the atoms share the space.", "Our own script averages the atoms' charges, and gives any maximum of the density on a bond between two like atoms of a non-metal or metalloid to those atoms.", "Electrons between the atoms, as in an electride, count as an atom's unless the density has a maximum there.", "The values leave out spin–orbit coupling."], "structure": {"cell": {"a": 3.162, "c": 9.49}, "sites": [["W", "4e", 0, 0, 0.3335], ["Mo", "2a", 0, 0, 0]], "relaxed_in": "r²SCAN", "starting_structure": "a calculated one from the Alexandria database"}, "values": {"mean_charges_e": {"W": -0.05, "Mo": 0.09}, "mean_basin_volumes_Å3": {"W": 16.3, "Mo": 14.9}}, "ground_state": {"method": "r²SCAN", "program": "our DFT code", "energy_above_hull_meV_per_atom": 2, "magnetic_order": "none"}, "run_times": {"this_property": ["Our DFT code, r²SCAN single point with Bader charges (3 atoms, 4,608 k-points): 28 s on 4 vCPUs (Intel Xeon)."]}}